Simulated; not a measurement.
{"formula": "VRhGa2", "space_group": "Fm-3m", "property": "optical response and colour of a metal", "method": {"name": "r²SCAN", "program": "dft", "known_error": "In our tests on 21 metals, its reflectance near 633 nm missed the measured one by 4 percentage points in the median, but by 19 to 28 in copper, TiN and AuAl₂, and in an earlier test by 38 in VN."}, "notes": ["The spectrum is that of independent particles, without local fields or spin–orbit coupling. The free electrons' damping isn't calculated, but taken as 0.1 eV. The transitions between bands are smeared by 0.1 eV, and their lifetimes, which would smooth peaks and dips, are left out.", "A reflectance is a flat surface's at normal incidence, and the colour is that of its mirror reflection in daylight. They and ε are means over polarisations. The film is free-standing and has that mean ε, and the sunlight is AM1.5G. The sphere is far smaller than the wavelength, and a value for a range is a mean over photon energy.", "These are the figures of the magnetic order that is given, and can change much with that order. The plasma energy and colour can be far off if the moments are false.", "The lowest plasmon is taken as the first energy at which ε₁ rises through zero with an ε₂ under 2, or under 5 if that zero is sharp. The strongest peak of energy loss can lie far higher. Over 8 eV ε₁ often grazes zero, so the plasmon can be many eV wide, and another zero could have counted. Its energy hasn't been tested against measurement.", "The remaining notes are on the crystal's structure and ground state.", "r²SCAN can give a metal moments that are too large, or that the real one lacks, and can choose the wrong order."], "values": {"unscreened_plasma_energy_of_free_electrons_eV": 5.19, "lowest_plasmon_eV": 18.87, "interband_onset_eV": null, "reflectance_percent": {"450 nm": 44, "550 nm": 44, "633 nm": 42, "650 nm": 42}, "permittivity_at_633_nm": {"ε1": 6.8, "ε2": 14}, "interband_ε2": {"0.5 eV": 22, "0.75 eV": 15, "1 eV": 8.0, "1.25 eV": 7.5, "1.5 eV": 8.8, "2 eV": 13, "3 eV": 10, "5 eV": 9.4}, "colour_CIELAB": {"L*": 72, "a*": -5, "b*": 1, "C*": 5}, "sunlight_absorbed_by_an_opaque_piece_percent": 50, "daylight_through_a_10_nm_film_percent": 29, "absorption_of_a_small_sphere_in_water_um2_per_um3": {"400 to 700 nm": 15, "700 to 1350 nm": 9.9}, "mean_interband_ε2_from_800_to_2500_nm": 11}, "structure": {"cell": {"a": 6.078}, "sites": [["V", "4a", 0, 0, 0], ["Rh", "4b", 0.5, 0.5, 0.5], ["Ga", "8c", 0.25, 0.25, 0.25]], "relaxed_in": "r²SCAN", "starting_structure": "a calculated one from the Alexandria database"}, "ground_state": {"method": "r²SCAN", "program": "dft", "energy_above_hull_meV_per_atom": 21, "magnetic_order": "ferromagnetic"}, "notes_on_the_results": {"notes": ["The mean ε₁ first rises through zero at 1.34 eV, but with an ε₂ of 9.1 that is too damped to count as a plasmon. The lowest zero that is sharp, or has little loss, is the plasmon at 18.87 eV.", "Up to 8 eV, the mean ε₂ of the transitions between bands has local peaks of 17 at 2.4 eV, 12 at 4.4 eV and 13 at 5.8 eV. It is already over 1 at 0.3 eV, the lowest energy that is looked at, so no onset is given. A clear window, in which it stays under 1 just above the plasmon, is looked for only where the plasmon lies under 5 eV.", "Between 0.5 and 5 eV, a small sphere of it in water absorbs with its most prominent peak at 1.24 eV, where its cross-section for each volume is 15 μm² per μm³ and ε is −3.0 + 8.9i. By 5 eV that cross-section has risen further, to 43. The sphere's plasmon needs ε₁ near −3.5 and a small ε₂."]}, "run_times": {"this_property": ["r²SCAN single point with independent-particle optics (4 atoms, 16×16×16 k-mesh, 59 bands, k·p interpolation between the k-points, spin-polarised): 53 s on 4 vCPUs (AMD EPYC)."]}}